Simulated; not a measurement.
{"formula": "CaO", "space_group": "Cmcm", "property": "orbital make-up of the electronic states", "method": {"name": "r²SCAN, with Löwdin's projections of the states", "program": "our DFT code", "known_error": "In our tests on 61 crystals, our DFT code and VASP agreed within 0.05 eV on a centre and 1 point on a share nine times in ten, but another choice of orbitals often changes a share by 10 to 60% of itself, and typically moves a centre by 0.1 eV, or by 0.3 for an early metal's d and 0.7 for a metal's p."}, "notes": ["Our DFT code projects the states on free atoms' orbitals, made orthogonal by Löwdin's method, and our own script averages over energy, so counts and shares are approximate.", "A shell's centre is the mean energy of the middle 80% of its filled states, over all its element's atoms, and its marks are the means around their 10% and 90% points. Its count includes its share of the bonds, so a formally empty shell has one too.", "What a shell has below the lowest energy that is counted, as in the 2s bands of N, O and F, is left out, so its count can be short.", "Energies are from the valence-band top, and states are counted down to −12 eV. A shell may have gaps between its marks, so its centre is a mean and needn't be a level. Weight in a distant band can pull a mark far out, and the centre too.", "The shares of the highest filled and the lowest empty state are means over any states that are degenerate with them. Those within 0.3 eV can differ, since a flatter band nearby can outweigh that state.", "The empty d shell of Ca is projected on for the shares, and not for the counts.", "The d shell of Ca is wide enough to take in part of the neighbours' states, so its weight in the filled states can be too high.", "The remaining notes are on the crystal's structure and ground state.", "The gap in r²SCAN is typically 20 to 30% too narrow, by our tests."], "caution": "Some of these results are doubtful; see the notes after them.", "structure": {"cell": {"a": 3.539, "b": 14.177, "c": 4.755}, "sites": [["Ca", "4c", 0, 0.0791, 0.25], ["Ca", "4c", 0, 0.3133, 0.25], ["O", "4c", 0, 0.6862, 0.25], ["O", "4c", 0, 0.9192, 0.25]], "relaxed_in": "r²SCAN", "starting_structure": "a calculated one from the Open Quantum Materials Database"}, "values": {"filled_shells": {"O 2p": {"electrons_per_atom": 5.4, "centre_eV": -1.07, "lower_mark_eV": -1.9, "upper_mark_eV": -0.5}}, "shares_within_0.3_eV_of_the_valence_band_top_percent": {"O 2p": 94, "Ca 3d": 4, "the rest": 2}, "shares_within_0.3_eV_of_the_conduction_band_bottom_percent": {"Ca 3d": 32, "O 2p": 10, "the rest": 59}, "shares_of_the_highest_filled_state_percent": {"O 2p": 98, "the rest": 2}, "shares_of_the_lowest_empty_state_percent": {"Ca 3d": 18, "O 2p": 5, "the rest": 77}}, "ground_state": {"method": "r²SCAN", "program": "our DFT code", "energy_above_hull_meV_per_atom": 96, "magnetic_order": "none"}, "notes_on_the_results": {"notes": ["The rest of the states lies in shells that aren't named, such as most elements' outer s, or in no orbital, as between the atoms. At the conduction-band bottom it is so large that the named shells are a poor description. Most metals' empty p shells aren't projected on, so their neighbours' counts and shares take in part of that weight.", "The remaining notes are on the crystal's structure and ground state.", "The crystal lies 96 meV per atom above another structure of this formula, a measured one (COD 9006712) in space group Fm-3m."]}, "run_times": {"this_property": ["Our DFT code, r²SCAN single point with density of states, 2 runs (8 atoms, 294 k-points, 3,072-point k-mesh for the density of states): 14 to 18 s each on 16 vCPUs (AMD EPYC).", "Of these, the runs added for the analysis of the shells (methods run: r²SCAN) used 4.8 vCPU-minutes.", "Of these, the runs added for the analysis of the band edges (methods run: r²SCAN) used 3.7 vCPU-minutes.", "A calculation may also rest on runs that weren't added for it."]}}